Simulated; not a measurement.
{"formula": "HfRhPtZn", "space_group": "I-4m2", "property": "relaxed structure and formation energy", "method": {"name": "r²SCAN", "program": "dft", "known_error": "On alloys and other crystals with few anions or none in our tests, it missed measured formation enthalpies by 0.05 eV per atom and volumes by 1.5% on average. Its competing phases and elements may have used any of our builds. Put on one zero, their energies agreed within 0.13 meV per atom in nine of ten, but about one magnetic run in fifty ended in another state."}, "notes": ["A learned potential took the relaxation's first steps, and DFT finished it. No distortion of lower symmetry was looked for, except any that an order of spins or orbitals brings, so the crystal may be unstable against one.", "The values with spin–orbit coupling rest on a further run, with no atom moved. All the others leave it out.", "The hull is built from a list of measured and predicted phases of these elements, in the same method. Most of those were relaxed by a learned potential and then loosely by DFT, which in a few left the potential's cell as it was.", "In our tests the cohesive energies of 22 transition metals missed by 0.4 eV per atom on average, and a compound carries its elements' errors in proportion.", "The states at the Fermi level are averaged over about 0.1 eV.", "The formation energy is relative to hcp Hf, fcc Rh, fcc Pt and hcp Zn.", "Our list of phases has no other structure of this formula, so none was compared."], "values": {"formation_energy_eV_per_atom": -0.945, "energy_above_hull_meV_per_atom": 1, "cohesive_energy_eV_per_atom": 5.68, "band_gap_eV": 0.0, "states_at_fermi_level_per_eV_per_atom": 0.26, "unenhanced_sommerfeld_coefficient_mJ_per_K2_per_mol_of_atoms": 0.6, "density_g_per_cm3": 14.47, "volume_Å3_per_atom": 15.54, "magnetic_order": "none", "formation_energy_with_spin_orbit_eV_per_atom": -0.939, "band_gap_with_spin_orbit_eV": 0.0, "states_at_fermi_level_with_spin_orbit_per_eV_per_atom": 0.26, "dimensions_of_bonding": 3, "is_polar": false, "nearest_neighbours_Å": {"Hf–Pt": 2.75, "Hf–Rh": 2.75, "Rh–Zn": 2.75}, "neighbours": {"Hf": "4 Rh at 2.75 Å, 4 Pt at 2.75 Å and 4 Zn at 2.93 Å [cuboctahedron]", "Rh": "4 Hf at 2.75 Å, 4 Zn at 2.75 Å and 4 Pt at 2.93 Å [cuboctahedron]", "Pt": "4 Hf at 2.75 Å, 4 Zn at 2.75 Å and 4 Rh at 2.93 Å [cuboctahedron]", "Zn": "4 Rh at 2.75 Å, 4 Pt at 2.75 Å and 4 Hf at 2.93 Å [cuboctahedron]"}, "lowest_mixture_of_other_formulas": [{"formula": "HfPt2Zn", "space_group": "Pmmn", "share_of_atoms": 0.5, "formation_energy_eV_per_atom": -0.991, "structure_is_from": "OQMD"}, {"formula": "HfRh2Zn", "space_group": "Fm-3m", "share_of_atoms": 0.5, "formation_energy_eV_per_atom": -0.9, "structure_is_from": "the Materials Project"}], "energy_above_that_mixture_meV_per_atom": 1}, "structure": {"cell": {"a": 4.148, "c": 7.227}, "sites": [["Hf", "2a", 0, 0, 0], ["Rh", "2c", 0, 0.5, 0.25], ["Pt", "2d", 0, 0.5, 0.75], ["Zn", "2b", 0, 0, 0.5]], "relaxed_in": "r²SCAN", "before_relaxation": {"source": "a calculated one from the Alexandria database", "space_group": "I-4m2", "cell": {"a": 4.186, "c": 7.254}, "sites": [["Hf", "2a", 0, 0, 0], ["Rh", "2c", 0, 0.5, 0.25], ["Pt", "2d", 0, 0.5, 0.75], ["Zn", "2b", 0, 0, 0.5]]}}, "notes_on_the_results": {"notes": ["No lower state came from starting with parallel spins."]}, "run_times": {"relaxation_and_ground_state": ["The learned potential PET-MAD, first guess at the structure, which DFT may not use (4 atoms): 14 s on 4 vCPUs (AMD EPYC).", "r²SCAN single point, 4 runs (4 atoms): from 7 s (600 k-points, light settings) to 9 s (600 k-points, spin-polarised, light settings) on 4 vCPUs (AMD EPYC), summing to 33 s.", "r²SCAN relaxation (4 atoms, 600 k-points, 4 steps): 10 s on 4 vCPUs (AMD EPYC).", "r²SCAN relaxation (4 atoms, 3,456 k-points, 5 steps): 16 s on 16 vCPUs (AMD EPYC).", "r²SCAN single point with band energies (4 atoms, 800 k-points, bands at 301 k-points): 19 s on 4 vCPUs (AMD EPYC).", "r²SCAN single point with density of states (4 atoms, 14×14×14 k-mesh): 25 s on 4 vCPUs (AMD EPYC).", "r²SCAN+SOC single point with density of states (4 atoms, 14×14×14 k-mesh): 20 s on 16 vCPUs (AMD EPYC).", "Together these used 16 vCPU-minutes."]}}